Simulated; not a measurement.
{"title": "NH₃(g) → NH₂* + H*, at two bonded surface atoms (bare In and bare N) on InN(11-20)", "sort": "dissociative adsorption", "process": "epitaxy on InN from the vapour, or its doping, pretreatment or contamination", "equation": "NH₃(g) → NH₂* + H*", "surface": "InN(11-20): the unreconstructed a-plane. It is clean. The site is two bonded surface atoms (In and N), which are bare. In the equation, * marks a group on the surface.", "molecules": ["ammonia"], "series": [{"series": "dissociative adsorption, as the crystal changes (reaction: NH₃(g) → NH₂* + H*; face: (11-20); cover of the other sites: none; site: two bonded surface atoms)", "what_changes": "the crystal", "here": "InN, at two bonded surface atoms (bare In and bare N)"}, {"series": "dissociative adsorption, as the face changes (reaction: NH₃(g) → NH₂* + H*; crystal: InN; cover of the other sites: none)", "what_changes": "the face", "here": "(11-20), at two bonded surface atoms (bare In and bare N)"}, {"series": "dissociative adsorption, as the reaction changes (crystal: InN; face: (11-20); cover of the other sites: none; at two bonded surface atoms (bare In and bare N))", "what_changes": "the reaction", "here": "NH₃(g) → NH₂* + H*"}], "method": {"slab": "The slab has 5 atomic layers, and was built at the bulk's r²SCAN+rVV10 lattice constants. Its lowest layer is held, as is the underside's ending of H. The top's reconstruction and cover were chosen, and weren't tested against others. For this record DFT relaxed all but the 32 held atoms of the slab's 96 (In₄₀N₄₀H₁₆), in a periodic cell of 12.25 by 11.41 Å at 90° (1.40 nm²) that is 25 Å high.", "dft": "Plane-wave PAW DFT in our DFT code, with a cutoff of 510 eV (around which the plane waves fade out), a 2×2 mesh of k-points shifted from Γ by 0.5 and 0.5 of a step, Gaussian smearing of 0.02 eV and a dipole correction. Each gas is one molecule in a box, at the same cutoff. Structures were converged on r²SCAN+rVV10's own forces, to 0.03 eV/Å unless a doubt says otherwise, by our optimiser, in which a learned potential only chooses the next point. Each energy is then a single point with a search for lower electronic states, magnetic ones included. The values in HSE06-D3(BJ), rev-vdW-DF2, RPBE and ωB97M-V are such single points on r²SCAN+rVV10's structures, and not those methods' own minima or saddles. RPBE has no dispersion term, so can put a state that dispersion binds, as it does a large adsorbed molecule, far too high.", "search": "Paths were searched with the potential PET-MAD (PET-MAD-S 1.6, learned from r²SCAN without spin), with D3(BJ) added. From 2 choices of reacting atoms it relaxed 96 poses with the bonds half made, tried to climb from 9 of them to saddles, and drove the bonds from 10 other starts, and found 8 paths, repeats included. The choices were of these sorts: NH₂ goes to the In atom and H to the N atom; NH₂ goes to the N atom and H to the In atom. One of the lowest paths was then tried in DFT. Each saddle has a negative curvature in DFT, and was followed down on both sides. A lower path, or another reaction altogether, may exist. Any barrier between the gas and the path's start wasn't searched for in DFT.", "zero_point_terms": "They are harmonic, from the vibrations of 10 atoms at and around the reacting bonds, with all the others held. Each is for r²SCAN+rVV10's own states, and needn't suit a method whose value is between others.", "warnings": "The optimiser's points go through the program's interface for dynamics, which can warn of a trajectory's energy whenever the search jumps to an unrelated structure. A real change of electronic state at a given structure shows against its single point, and is then listed as a doubt."}, "known_errors": ["This sort of step missed our check against measurements. Against 3 measured activation energies of hydrides' and HCl's sticking on Si(001) and Ge(001), with zero-point terms added and the lowest of our mechanisms for each, r²SCAN+rVV10 was off by 0.33 eV on average (98% of their mean size), and too low in each. On the same structures the error was 0.26 eV (77%) in HSE06-D3(BJ), 0.21 eV (62%) in rev-vdW-DF2, 0.19 eV (57%) in RPBE. An apparent activation energy of sticking is only a rough measure of the saddle's energy from the gas.", "In 94 random steps of this kind, a second search with two to four times the tries found a path more than 0.1 eV lower, or one with no barrier, in 6, where barriers averaged 1.0 eV. Six slower ones hadn't ended, and neither search can find a mechanism that wasn't among its routes.", "On our structures, mostly of non-metals, VASP's single points repeated 133 of r²SCAN+rVV10's barriers to 0.008 eV on average (1% of their mean size), and 159 reaction energies to 0.012 eV (1%). A finer k-mesh moved such values by under 0.01 eV on average (under 1%), and by 0.17 eV at most.", "Energies are electronic ones, extrapolated to no smearing, with no zero-point, thermal or entropy terms and no spin–orbit coupling. They hold for this slab and coverage, and the slab's size wasn't varied for this case."], "reacting_bonds": {"site_and_mechanism": "NH₂ goes to the In atom and H to the N atom", "bonds_to_form": ["N97–In10", "H98–N7"], "bonds_to_break": ["N97–H98"]}, "outcome": "One saddle was found on the path.", "values": [{"quantity": "barrier", "definition": "The energy of the saddle less that of the path's start.", "eV": {"r²SCAN+rVV10": 1.21, "HSE06-D3(BJ)": 1.23, "rev-vdW-DF2": 1.2, "RPBE": 1.14, "ωB97M-V": 1.3}, "agreement": "The slab's 4 methods with dispersion span 0.10 eV, or 8% of r²SCAN+rVV10's value.", "zero_point_term_to_add_eV": {"r²SCAN+rVV10": -0.16}}, {"quantity": "saddle's energy from the gas", "definition": "The energy of the saddle less that of the reactants apart. It's negative where the saddle lies below the gas's level.", "eV": {"r²SCAN+rVV10": -0.35, "HSE06-D3(BJ)": -0.33, "rev-vdW-DF2": -0.21, "RPBE": 0.23, "ωB97M-V": -0.27}, "agreement": "The slab's 4 methods with dispersion agree on the sign, and span 0.14 eV, or 40% of r²SCAN+rVV10's value. RPBE, without dispersion, has the opposite sign to r²SCAN+rVV10.", "zero_point_term_to_add_eV": {"r²SCAN+rVV10": -0.04}}, {"quantity": "reverse barrier", "definition": "The energy of the saddle less that of the path's end.", "eV": {"r²SCAN+rVV10": 1.03, "HSE06-D3(BJ)": 1.08, "rev-vdW-DF2": 0.98, "RPBE": 1.03, "ωB97M-V": 1.21}, "agreement": "The slab's 4 methods with dispersion span 0.23 eV, or 22% of r²SCAN+rVV10's value.", "zero_point_term_to_add_eV": {"r²SCAN+rVV10": -0.09}}, {"quantity": "adsorption energy", "definition": "The energy of the path's start less that of the reactants apart. It's negative where the gas binds, before it reacts. Only places near the reacting sites were searched.", "eV": {"r²SCAN+rVV10": -1.56, "HSE06-D3(BJ)": -1.55, "rev-vdW-DF2": -1.41, "RPBE": -0.91, "ωB97M-V": -1.57}, "agreement": "The slab's 4 methods with dispersion agree on the sign, and span 0.16 eV, or 10% of r²SCAN+rVV10's value. RPBE, without dispersion, has the same sign as r²SCAN+rVV10.", "zero_point_term_to_add_eV": {"r²SCAN+rVV10": 0.12}}, {"quantity": "reaction energy", "definition": "The energy of the path's end less that of the reactants apart. It's negative where the step releases energy. The product is the minimum in which this path ends, and may not be the lowest.", "eV": {"r²SCAN+rVV10": -1.38, "HSE06-D3(BJ)": -1.41, "rev-vdW-DF2": -1.18, "RPBE": -0.79, "ωB97M-V": -1.48}, "agreement": "The slab's 4 methods with dispersion agree on the sign, and span 0.30 eV, or 22% of r²SCAN+rVV10's value. RPBE, without dispersion, has the same sign as r²SCAN+rVV10.", "zero_point_term_to_add_eV": {"r²SCAN+rVV10": 0.05}}], "rate_constants": {"about": "log₁₀ of rates in s⁻¹ over one saddle at one site, by harmonic transition-state theory. Each takes its method's energies, and r²SCAN+rVV10's quantum vibrations of the atoms that the zero-point terms cover, with those under 50 cm⁻¹ raised to that. The spread is that of the methods with dispersion. It isn't the whole error, since tunnelling, other paths, anharmonic motion and the other atoms' entropy are left out. None is given where a barrier is too low for the theory, or from a molecule that the method binds by under 3kT. They haven't been checked against measurements, and aren't rates of growth or etching.", "tables": [{"of": "From the gas over the saddle. It's for a free site and an ideal gas at 1 Torr, and holds while adsorbed molecules mostly desorb again. None is given where they would mostly fill the site.", "rates": [{"celsius": 400, "log10_per_second": {"r²SCAN+rVV10": null, "HSE06-D3(BJ)": null, "rev-vdW-DF2": 4.2, "RPBE": 0.9, "ωB97M-V": null}}, {"celsius": 550, "log10_per_second": {"r²SCAN+rVV10": 4.8, "HSE06-D3(BJ)": 4.7, "rev-vdW-DF2": 3.9, "RPBE": 1.3, "ωB97M-V": 4.3}, "spread_in_decades": 0.9}, {"celsius": 700, "log10_per_second": {"r²SCAN+rVV10": 4.6, "HSE06-D3(BJ)": 4.4, "rev-vdW-DF2": 3.8, "RPBE": 1.5, "ωB97M-V": 4.1}, "spread_in_decades": 0.8}]}, {"of": "From the path's start over the saddle. The molecule can desorb instead, so this doesn't rank gases by how readily they react.", "rates": [{"celsius": 400, "log10_per_second": {"r²SCAN+rVV10": 5.2, "HSE06-D3(BJ)": 5.1, "rev-vdW-DF2": 5.3, "RPBE": 5.7, "ωB97M-V": 4.6}, "spread_in_decades": 0.7}, {"celsius": 550, "log10_per_second": {"r²SCAN+rVV10": 6.7, "HSE06-D3(BJ)": 6.6, "rev-vdW-DF2": 6.8, "RPBE": 7.2, "ωB97M-V": 6.2}, "spread_in_decades": 0.6}, {"celsius": 700, "log10_per_second": {"r²SCAN+rVV10": 7.8, "HSE06-D3(BJ)": 7.7, "rev-vdW-DF2": 7.8, "RPBE": 8.1, "ωB97M-V": 7.3}, "spread_in_decades": 0.5}]}, {"of": "Backwards from the path's end over the saddle.", "rates": [{"celsius": 400, "log10_per_second": {"r²SCAN+rVV10": 5.5, "HSE06-D3(BJ)": 5.1, "rev-vdW-DF2": 5.8, "RPBE": 5.5, "ωB97M-V": 4.1}, "spread_in_decades": 1.7}, {"celsius": 550, "log10_per_second": {"r²SCAN+rVV10": 6.8, "HSE06-D3(BJ)": 6.4, "rev-vdW-DF2": 7.1, "RPBE": 6.8, "ωB97M-V": 5.7}, "spread_in_decades": 1.4}, {"celsius": 700, "log10_per_second": {"r²SCAN+rVV10": 7.7, "HSE06-D3(BJ)": 7.4, "rev-vdW-DF2": 7.9, "RPBE": 7.7, "ωB97M-V": 6.7}, "spread_in_decades": 1.2}]}]}, "states": {"about": "All of these are r²SCAN+rVV10's, unless a key names another method. An atom's number is its place in the cell, and a bonded neighbour is any atom within about 1.3 times the sum of the covalent radii, which at a saddle can be a mere contact. Energies count from the surface before the step, with any arriving gas far away. An imaginary wavenumber is from DFT's curvature along a direction that the optimiser's model gave, so its size is a lower limit. Stiff vibrations are the harmonic ones above 1300 cm⁻¹, of the atoms around the reacting bonds alone. A slab's gap and edges are those of the whole thin slab at its k-points, surface states and underside included, so they aren't the material's own. Those points omit Γ, so they can overstate even the slab's gap, and serve only to compare states. Where a molecule has no bound empty level, its LUMO is a state of its box. The dipole is the whole cell's, and is positive where its positive end is on top.", "in_order": [{"state": "the surface before the step", "is": "a minimum", "bonded_neighbours_Å": {"N7": "In5 2.06, In10 2.08, In25 2.14", "In10": "N12 2.06, N7 2.08, N24 2.14"}, "bader_charges_e": {"N7": -1.43, "In10": 1.43}, "gap_eV": {"r²SCAN+rVV10": 1.49, "HSE06-D3(BJ)": 2.12}, "band_edges_from_the_vacuum_eV": {"r²SCAN+rVV10": {"highest_filled": -5.57, "lowest_empty": -4.07}, "HSE06-D3(BJ)": {"highest_filled": -5.9, "lowest_empty": -3.78}}, "dipole_e_Å": 0.39}, {"state": "the arriving gas", "is": "a molecule of NH₃", "lengths_Å": {"N97–H98": 1.01}, "stiff_vibrations_per_cm": [1670, 1671, 3473, 3592, 3595], "bonded_neighbours_Å": {"N97": "H98 1.01, H99 1.01, H100 1.01", "H98": "N97 1.01"}, "bader_charges_e": {"N97": -1.05, "H98": 0.35}, "homo_lumo_gap_eV": {"r²SCAN+rVV10": 6.23, "HSE06-D3(BJ)": 6.76}}, {"state": "the path's start", "is": "a minimum", "energy_eV": -1.56, "lengths_Å": {"N97–In10": 2.27, "H98–N7": 3.97, "N97–H98": 1.01}, "stiff_vibrations_per_cm": [1634, 1677, 3140, 3207, 3559], "bonded_neighbours_Å": {"N7": "In5 2.05, In10 2.11, In25 2.12", "In10": "N12 2.09, N7 2.11, N24 2.18, N97 2.27", "N97": "H98 1.01, H99 1.03, H100 1.03, In10 2.27", "H98": "N97 1.01"}, "bader_charges_e": {"N7": -1.46, "In10": 1.55, "N97": -1.2, "H98": 0.39, "sum over the atoms from the gas": 0.08}, "gap_eV": {"r²SCAN+rVV10": 1.46, "HSE06-D3(BJ)": 2.09}, "dipole_e_Å": 0.73}, {"state": "the saddle", "is": "a saddle", "energy_eV": -0.35, "lengths_Å": {"N97–In10": 2.18, "H98–N7": 1.31, "N97–H98": 1.34}, "angles_deg": {"H98–N97–In10": 72, "N97–H98–N7": 145}, "imaginary_wavenumber_per_cm": 1414, "stiff_vibrations_per_cm": [1452, 1504, 1602, 3479, 3586], "bonded_neighbours_Å": {"N7": "H98 1.31, In5 2.07, In25 2.12, In10 2.24", "In10": "N12 2.08, N24 2.14, N97 2.18, N7 2.24, H98 2.18", "N97": "H99 1.01, H100 1.01, H98 1.34, In10 2.18", "H98": "N7 1.31, N97 1.34, In10 2.18"}, "bader_charges_e": {"N7": -1.51, "In10": 1.56, "N97": -1.24, "H98": 0.49, "sum over the atoms from the gas": 0.0}, "gap_eV": {"r²SCAN+rVV10": 1.47, "HSE06-D3(BJ)": 2.11}, "dipole_e_Å": 0.59}, {"state": "the path's end", "is": "a minimum", "energy_eV": -1.38, "lengths_Å": {"N97–In10": 2.07, "H98–N7": 1.02, "N97–H98": 3.32}, "stiff_vibrations_per_cm": [1543, 3429, 3443, 3546], "bonded_neighbours_Å": {"N7": "H98 1.02, In5 2.11, In25 2.16, In10 2.26", "In10": "N97 2.07, N12 2.09, N24 2.21, N7 2.26", "N97": "H99 1.02, H100 1.02, In10 2.07", "H98": "N7 1.02"}, "bader_charges_e": {"N7": -1.4, "In10": 1.59, "N97": -1.24, "H98": 0.35, "sum over the atoms from the gas": -0.18}, "gap_eV": {"r²SCAN+rVV10": 1.22, "HSE06-D3(BJ)": 1.92}, "dipole_e_Å": 0.29}]}, "structures": {"about": "Positions in Å of the reacting groups and the atoms that hold them, with the vacuum along +z. The slab is periodic in its plane, so two bonded atoms may be printed a cell apart. The minima and saddles are r²SCAN+rVV10's.", "the path's start": "In5 5.30 3.05 14.33; N7 5.11 5.08 14.55; In10 7.07 5.84 14.48; N12 7.21 7.92 14.57; N24 8.15 5.06 12.75; In25 4.09 5.75 12.82; N97 8.39 4.70 15.94; H98 8.28 4.88 16.93; H99 9.38 4.87 15.68; H100 8.14 3.72 15.74", "the saddle": "In5 5.28 2.99 14.28; N7 5.08 5.03 14.54; In10 7.17 5.85 14.49; N12 7.20 7.93 14.52; N24 8.18 5.04 12.78; In25 4.06 5.76 12.82; N97 6.69 5.13 16.49; H98 5.57 5.09 15.76; H99 6.77 5.76 17.27; H100 7.05 4.22 16.75", "the path's end": "In5 5.32 2.95 14.33; N7 5.14 5.05 14.46; In10 7.26 5.80 14.69; N12 7.18 7.89 14.53; N24 8.12 5.06 12.79; In25 4.07 5.77 12.73; N97 7.75 4.77 16.41; H98 4.66 5.31 15.32; H99 8.61 5.11 16.84; H100 7.92 3.79 16.15"}, "run_times": ["relaxations with the learned potential PET-MAD and D3(BJ) (96 atoms): 22 s on 8 vCPUs (Intel Xeon).", "search for the step's paths with the learned potential PET-MAD and D3(BJ) (100 atoms): 2,231 s on 16 vCPUs (AMD EPYC).", "r²SCAN+rVV10 relaxation in our DFT code, with the learned potential PET-MAD choosing the steps, 2 runs (96 to 100 atoms): 63 to 92 s each on 16 vCPUs (AMD EPYC, Intel Xeon).", "r²SCAN+rVV10 single point in our DFT code, with a search for lower electronic states, 5 runs (96 to 100 atoms): 102 to 188 s each on 16 vCPUs (AMD EPYC, Intel Xeon).", "r²SCAN+rVV10 relaxation of a molecule in our DFT code, with the learned potential PET-MAD choosing the steps (4 atoms): 12 s on 8 vCPUs (AMD EPYC).", "r²SCAN+rVV10 single point of a molecule in our DFT code, with a search for lower electronic states (4 atoms): 13 s on 8 vCPUs (AMD EPYC).", "r²SCAN+rVV10 search for saddles and their ends in our DFT code, with the learned potential PET-MAD choosing the steps (100 atoms): 660 s on 16 vCPUs (AMD EPYC).", "rev-vdW-DF2 single point of a molecule in our DFT code, with a search for lower electronic states (4 atoms): 10 s on 8 vCPUs (AMD EPYC).", "RPBE single point of a molecule in our DFT code, with a search for lower electronic states (4 atoms): 6 s on 8 vCPUs (AMD EPYC).", "HSE06-D3(BJ) single point of a molecule in our DFT code, with a search for lower electronic states (4 atoms): 11 s on 8 vCPUs (AMD EPYC).", "ωB97M-V single point of a molecule in our DFT code, with a search for lower electronic states (4 atoms): 32 s on 8 vCPUs (AMD EPYC).", "rev-vdW-DF2 single point in our DFT code, with a search for lower electronic states (96 atoms): 205 s on 16 vCPUs (Intel Xeon).", "RPBE single point in our DFT code, with a search for lower electronic states (96 atoms): 72 s on 16 vCPUs (AMD EPYC).", "HSE06-D3(BJ) single point in our DFT code, with a search for lower electronic states (96 atoms): 626 s on 16 vCPUs (AMD EPYC).", "ωB97M-V single point in our DFT code, with a search for lower electronic states (96 atoms): 2,479 s on 16 vCPUs (AMD EPYC).", "rev-vdW-DF2 single points on 3 structures in our DFT code, with a search for lower electronic states (100 atoms): 318 s on 16 vCPUs (AMD EPYC).", "RPBE single points on 3 structures in our DFT code, with a search for lower electronic states (100 atoms): 323 s on 16 vCPUs (AMD EPYC).", "HSE06-D3(BJ) single points on 3 structures in our DFT code, with a search for lower electronic states (100 atoms): 3,291 s on 16 vCPUs (AMD EPYC).", "ωB97M-V single points on 3 structures in our DFT code, with a search for lower electronic states (100 atoms): 6,766 s on 16 vCPUs (AMD EPYC).", "r²SCAN+rVV10 force constants by finite differences in our DFT code, 4 runs (96 to 100 atoms): 477 to 1,045 s each on 16 vCPUs (AMD EPYC).", "r²SCAN+rVV10 force constants by finite differences in our DFT code (4 atoms): 40 s on 8 vCPUs (AMD EPYC)."]}